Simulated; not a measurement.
{"formula": "Na2Zn3(SeO3)4", "space_group": "C2/c", "property": "relaxed structure and ground state", "method": {"name": "LDA", "program": "dft", "in_general": "The crystal is relaxed with density functional theory in a plane-wave PAW code, using LDA, the local density approximation, with spin. DFT starts from a learned potential's guess (PET-MAD or PET-OMat) where that lies near the starting structure, and from the starting structure too where the guess goes far. A few collinear magnetic orders are tried wherever a moment survives, and the relaxation keeps the starting symmetry unless such an order lowers it. All this is at 0 K, for perfectly ordered crystals, without zero-point energy, spin–orbit coupling, a Hubbard U or long-range dispersion forces.", "caveats": ["Its PAW files were made for PBE, and in tests two programs' LDA formation energies typically differed by 0.01 eV per atom, and by 0.02 in oxides."]}, "structure": {"cell": {"a": 11.74, "b": 6.544, "c": 14.422, "beta": 90.8}, "sites": [["Na", "8f", 0.1263, 0.1397, 0.4639], ["Zn", "4e", 0, 0.2318, 0.25], ["Zn", "8f", 0.0056, 0.3099, 0.8679], ["Se", "8f", 0.1438, 0.3237, 0.0683], ["Se", "8f", 0.1897, 0.1013, 0.7344], ["O", "8f", 0.0306, 0.4002, 0.1406], ["O", "8f", 0.0665, 0.2032, 0.9838], ["O", "8f", 0.104, 0.0852, 0.6377], ["O", "8f", 0.1303, 0.3124, 0.7833], ["O", "8f", 0.133, 0.0946, 0.2987], ["O", "8f", 0.1787, 0.4526, 0.5233]], "relaxed_in": "LDA", "starting_structure": "a measured one from the Crystallography Open Database", "before_relaxation": {"space_group": "C2/c", "cell": {"a": 12.141, "b": 6.731, "c": 14.552, "beta": 90.17}, "sites": [["Na", "8f", 0.1274, 0.1345, 0.463], ["Zn", "4e", 0, 0.2201, 0.25], ["Zn", "8f", 0.005, 0.3173, 0.8678], ["Se", "8f", 0.1392, 0.3296, 0.0681], ["Se", "8f", 0.1821, 0.1061, 0.7315], ["O", "8f", 0.0286, 0.393, 0.1397], ["O", "8f", 0.0703, 0.2133, 0.9828], ["O", "8f", 0.1, 0.0855, 0.6373], ["O", "8f", 0.1248, 0.3113, 0.7776], ["O", "8f", 0.1312, 0.0825, 0.2971], ["O", "8f", 0.1694, 0.4487, 0.5275]]}}, "values": {"volume_Å3_per_atom": 13.19, "density_g_per_cm3": 4.5, "formation_energy_eV_per_atom": -1.43, "band_gap_eV": 3.5, "least_direct_gap_eV": 3.63, "magnetic_order": "none"}, "measured": ["Measured at 293 K: a = 12.141 Å, b = 6.731 Å, c = 14.552 Å and β = 90.17° (Lü et al., Journal of Solid State Chemistry, 2016; COD 1560651). The relaxed volume is 6.8% smaller. In the measured cell, the relaxed fractional coordinates put every atom within 0.14 Å of its measured place."], "notes_on_the_results": {"notes": ["Relaxed Na₂Zn₃(SeO₃)₄: space group C2/c, 42 atoms in the primitive cell, 13.19 Å³ per atom, 4.50 g/cm³", "Neighbours: Na has 7 O (6 at 2.30 to 2.55 and 1 at 2.91 Å) [1 more O at 3.39 Å]. Zn1 has 4 O (2 at 1.93 and 2 at 1.96 Å) [ZnO₄ tetrahedron, angles 97 to 124°]. Zn2 has 5 O (4 at 1.92 to 1.96 and 1 at 2.68 Å) [1 more O at 2.85 Å]. Se1 and Se2 have 3 O at 1.66 to 1.77 Å [SeO₃ trigonal pyramid]. O1 has 1 Se at 1.77 Å, 2 Zn at 1.95 and 1.96 Å and 1 Na at 2.91 Å. O2 has 1 Se at 1.70 Å, 1 Zn at 1.94 Å (Se–O–Zn 130°) and 2 Na at 2.37 and 2.43 Å. O3 and O5 have 1 Se at 1.71 to 1.72 Å, 1 Zn at 1.93 to 1.96 Å (Se–O–Zn 112 to 118°) and 1 Na at 2.40 to 2.55 Å. O4 has 1 Se at 1.70 Å and 2 Zn at 1.92 and 2.68 Å. O6 has 1 Se at 1.66 Å and 2 Na at 2.30 and 2.37 Å. The shortest Na–Zn distance is 3.10 Å, Na–Na 3.39 Å and Zn–Zn 3.40 Å.", "Formation energy: −1.430 eV per atom, from bcc Na (space group Im-3m), hcp Zn (space group P6_3/mmc), trigonal Se (space group P3_121) and O₂ molecules.", "Magnetism: no moments survive from a start with parallel spins.", "Band gap (LDA): 3.50 eV, indirect, from the zone-boundary point k = (1, 0, 0) to a point near k = (0.25, 0.03, −0.33). The least direct gap is 3.63 eV, at a point near k = (0.44, 0, −0.31). Here k is in the reciprocal axes of the conventional cell."]}, "run_times": {"this_calculation": ["The learned potential PET-MAD, first guess at the structure, which DFT may not use (42 atoms): 13 s on 4 vCPUs (Intel Xeon).", "LDA single point (42 atoms, 16 k-points, spin-polarised): 49 s on 4 vCPUs (AMD EPYC).", "LDA single point (42 atoms, 72 k-points): 34 s on 16 vCPUs (Intel Xeon).", "LDA relaxation (42 atoms, 16 k-points, 8 steps): 20 s on 16 vCPUs (Intel Xeon).", "LDA single point with band energies, 2 runs (42 atoms, 16 k-points): 24 s (bands at 32 k-points) and 77 s (bands at 67 k-points) on 16 vCPUs.", "Together these used 45 vCPU-minutes."]}}